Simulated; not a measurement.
{"formula": "TiSn7O16", "space_group": "Immm", "property": "band gap under pressure", "method": {"name": "r²SCAN, from cells of slightly less and more volume with the shape and atoms relaxed, at 0 K", "program": "dft", "known_error": "In our tests of r²SCAN on nine mostly stiff crystals without moments, the gap's dE/d ln V was on average 1.0 eV from the measured one and its dE/dP 7 meV per GPa, though a soft crystal's error per GPa can be many times that."}, "notes": ["The slopes leave out spin–orbit coupling, which can change them.", "The remaining notes are on the crystal's structure and ground state.", "The gap in r²SCAN is typically 20 to 30% too narrow, by our tests."], "structure": {"cell": {"a": 6.7, "b": 6.708, "c": 12.692}, "sites": [["Ti", "2a", 0, 0, 0], ["Sn", "2c", 0.5, 0.5, 0], ["Sn", "4i", 0, 0, 0.2474], ["Sn", "4j", 0.5, 0, 0.1236], ["Sn", "4j", 0.5, 0, 0.3757], ["O", "4e", 0.2988, 0, 0], ["O", "4f", 0.1955, 0.5, 0], ["O", "8l", 0, 0.1904, 0.1189], ["O", "8l", 0, 0.1944, 0.374], ["O", "8m", 0.3058, 0, 0.2499]], "relaxed_in": "r²SCAN", "starting_structure": "an ordered model of a disordered alloy, made by putting other elements into a structure from the Materials Project or the Crystallography Open Database and relaxing it with the learned potential PET-OMat"}, "values": {"gap_slope_with_pressure_meV_per_GPa": 50.5, "gap_slope_with_log_volume_eV": -10.4, "least_direct_gap_slope_with_log_volume_eV": null, "hydrostatic_bulk_modulus_GPa": 207}, "ground_state": {"method": "r²SCAN", "program": "dft", "energy_above_hull_meV_per_atom": 15, "band_gap_eV": 2.33, "band_gap_with_spin_orbit_eV": 2.33, "magnetic_order": "none"}, "notes_on_the_results": {"notes": ["With 2% less and more volume (steps of 0.02 in ln V), and the shape and atoms relaxed, the pressure changes by +4.35 and −3.92 GPa, which is a bulk modulus of 207 GPa. Each 1% of volume changes a by 0.40%, b by 0.41% and c by 0.18%.", "The r²SCAN gap changes by +213 meV when squeezed and by −204 meV when stretched, so dE/d ln V is −10.44 eV and dE/dP is 50.5 meV per GPa.", "The least direct gap is given no slope, since the cell folds the bands of a smaller one."]}, "run_times": {"this_property": ["r²SCAN relaxation in a fixed cell, 6 runs (24 atoms, 128 k-points): from 9 s (1 step) to 19 s (4 steps) on 16 vCPUs (AMD EPYC), summing to 87 s.", "r²SCAN single point with band energies, 3 runs (24 atoms, 32 k-points, bands at 37 k-points): 7 to 9 s each on 16 vCPUs (AMD EPYC), summing to 23 s.", "Together these used 29 vCPU-minutes."]}}